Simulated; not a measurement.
{"formula": "BaAg2SiTe2Se2", "space_group": "Fmm2", "property": "band gap under pressure", "method": {"name": "r²SCAN+rVV10, from cells of slightly less and more volume with the shape and atoms relaxed, at 0 K", "program": "dft", "known_error": "In our tests of r²SCAN on nine mostly stiff crystals without moments, the gap's dE/d ln V was on average 1.0 eV from the measured one and its dE/dP 7 meV per GPa, though a soft crystal's error per GPa can be many times that."}, "notes": ["The slopes leave out spin–orbit coupling, which can change them.", "The remaining notes are on the crystal's structure and ground state.", "r²SCAN+rVV10 puts Cu's and Ag's filled d levels too high, so such a compound's gap is typically 0.6 to 1.1 eV too narrow, and can close."], "caution": "Some of these results are doubtful; see the notes after them.", "values": {"gap_slope_with_pressure_meV_per_GPa": -30.3, "gap_slope_with_log_volume_eV": 1.12, "least_direct_gap_slope_with_log_volume_eV": 3.75, "hydrostatic_bulk_modulus_GPa": 36.8}, "structure": {"cell": {"a": 10.083, "b": 10.691, "c": 8.472}, "sites": [["Ag", "8b", 0.25, 0.25, 0], ["Ba", "4a", 0, 0, 0.2332], ["Si", "4a", 0, 0, 0.7167], ["Te", "8c", 0, 0.194, 0.8845], ["Se", "8d", 0.1884, 0, 0.5708]], "relaxed_in": "r²SCAN+rVV10", "starting_structure": "a calculated one from the Open Quantum Materials Database"}, "ground_state": {"method": "r²SCAN+rVV10", "program": "dft", "energy_above_hull_meV_per_atom": 45, "band_gap_eV": 0.74, "band_gap_with_spin_orbit_eV": 0.74, "magnetic_order": "none"}, "notes_on_the_results": {"notes": ["With 2% less and more volume (steps of 0.02 in ln V), and the shape and atoms relaxed, the pressure changes by +0.76 and −0.71 GPa, which is a bulk modulus of 36.8 GPa. Each 1% of volume changes a by 0.21%, b by 0.13% and c by 0.66%.", "The r²SCAN+rVV10 gap changes by −24 meV when squeezed and by +21 meV when stretched, so dE/d ln V is 1.12 eV and dE/dP is −30.3 meV per GPa.", "The least direct gap changes by −75 meV when squeezed and by +75 meV when stretched, so its dE/d ln V is 3.75 eV and its dE/dP is −102.0 meV per GPa.", "Its elastic constants didn't settle whether the structure is mechanically stable, and these results are for it with its symmetry kept."]}, "run_times": {"this_property": ["r²SCAN+rVV10 relaxation in a fixed cell, 6 runs (8 atoms, 192 k-points): from 9 s (1 step) to 28 s (4 steps) on 16 vCPUs, summing to 1.9 min.", "r²SCAN+rVV10 single point with band energies, 3 runs (8 atoms, 105 k-points, bands at 48 k-points): 31 to 32 s each on 4 vCPUs (Intel Xeon), summing to 94 s.", "Together these used 36 vCPU-minutes."]}}